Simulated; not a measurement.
{"formula": "Eu2Zn2As3", "space_group": "C2/m", "property": "electric field gradients and quadrupole couplings", "method": {"name": "r²SCAN", "program": "dft", "known_error": "In our tests on 74 crystals, none a known magnet or with a U, 83 quadrupole couplings lay typically 10% from the measured ones, but small ones can be far off, and in four salts with nearly degenerate d orbitals Fe's Mössbauer splittings were mostly 1.6 to 3 times too large."}, "notes": ["The gradients are for atoms at rest. Vzz is the tensor's principal value of largest size. A coupling is the size of eQVzz/h, for the isotope's tabulated quadrupole moment Q (Stone, IAEA, INDC(NDS)-0833, 2021). A site's number counts its element's sites in the structure's order.", "Spin–orbit coupling is left out, which can move the gradients at and beside Eu. In our tests it moved some heavy elements' by next to nothing, and Bi's in Bi₂Se₃ by over half.", "We haven't compared a gradient at Eu with measurement, so the known error doesn't cover it.", "The gradients are those of the magnetic state, whose order, uneven filling of the orbitals or slight distortion can give a site a gradient or an asymmetry that the structure's symmetry forbids. Where it makes a site's atoms differ, the largest is given. An NQR line leaves out the hyperfine field of that order, which would split it.", "The remaining notes are on the crystal's structure and ground state.", "r²SCAN can make the volume of a compound of divalent Eu 5% too small.", "r²SCAN can choose the wrong magnetic order in a metal."], "caution": "The crystal's structure or ground state is in some doubt; see the notes after the results.", "structure": {"cell": {"a": 15.82, "b": 4.223, "c": 11.816, "beta": 126.1}, "sites": [["Eu", "4i", 0.1037, 0, 0.4488], ["Eu", "4i", 0.233, 0, 0.836], ["Zn", "4i", 0.0901, 0, 0.1547], ["Zn", "4i", 0.4571, 0, 0.1845], ["As", "4i", 0.1122, 0, 0.961], ["As", "4i", 0.3458, 0, 0.6979], ["As", "4i", 0.4198, 0, 0.3704]], "relaxed_in": "r²SCAN", "starting_structure": "a measured one from the Crystallography Open Database"}, "values": {"sites": {"Eu1": {"Vzz_1e21_V_per_m2": 4.47, "asymmetry": 0.46, "isotope": "151Eu", "quadrupole_coupling_size_MHz": 97.5, "highest_NQR_line_MHz": 28.2}, "Eu2": {"Vzz_1e21_V_per_m2": 3.86, "asymmetry": 0.71, "isotope": "151Eu", "quadrupole_coupling_size_MHz": 84.3, "highest_NQR_line_MHz": 23.4}, "Zn1": {"Vzz_1e21_V_per_m2": 2.6, "asymmetry": 0.42, "isotope": "67Zn", "quadrupole_coupling_size_MHz": 7.68, "highest_NQR_line_MHz": 2.23}, "Zn2": {"Vzz_1e21_V_per_m2": 1.54, "asymmetry": 0.65, "isotope": "67Zn", "quadrupole_coupling_size_MHz": 4.54, "highest_NQR_line_MHz": 1.27}, "As1": {"Vzz_1e21_V_per_m2": -4.5, "asymmetry": 0.45, "Vzz_axis": "towards a neighbouring Zn", "isotope": "75As", "quadrupole_coupling_size_MHz": 33.8, "highest_NQR_line_MHz": 17.5}, "As2": {"Vzz_1e21_V_per_m2": -7.44, "asymmetry": 0.34, "Vzz_axis": "at 66° to its shortest bond (to Zn)", "isotope": "75As", "quadrupole_coupling_size_MHz": 55.9, "highest_NQR_line_MHz": 28.5}, "As3": {"Vzz_1e21_V_per_m2": 24.5, "asymmetry": 0.58, "Vzz_axis": "towards a neighbouring As", "isotope": "75As", "quadrupole_coupling_size_MHz": 184, "highest_NQR_line_MHz": 97.2}}}, "ground_state": {"method": "r²SCAN", "program": "dft", "energy_above_hull_meV_per_atom": 4, "magnetic_order": "ferromagnetic", "kind_of_order_is_decided_in_this_method": false}, "notes_on_the_results": {"notes": ["By Löwdin's projections, As1's p orbital along the axis of Vzz holds 1.50 electrons, and the two across it 1.43 each on average; As2's p orbital along the axis of Vzz holds 1.45 electrons, and the two across it 1.41 each on average; As3's p orbital along the axis of Vzz holds 1.02 electrons, and the two across it 1.40 each on average. These counts move charge from anions to cations, so they compare only between sites with like neighbours, and to about 0.03 electron. In our tests such counts followed large changes of a gradient, but not always those of about 10%.", "At Eu1, Eu2, Zn1 and Zn2, a coarser mesh of k-points may change the gradient by up to a quarter, or by 0.04 × 10²¹ V/m² where it is small.", "The remaining notes are on the crystal's structure and ground state.", "The magnetic order is undecided, since the lowest states are too close to rank with confidence.", "r²SCAN puts europium's filled 4f states too high, which often closes a gap, and then makes its magnetic order unreliable. In that functional the crystal's electrons nearly fill whole bands, so the real one may well be a semiconductor."]}, "run_times": {"this_property": ["r²SCAN single point with electric field gradients, 2 runs (14 atoms, spin-polarised): 83 s (300 k-points) and 2.6 min (640 k-points) on 16 vCPUs (AMD EPYC).", "r²SCAN single point (14 atoms, 320 k-points, spin-polarised): 2.0 min on 16 vCPUs (AMD EPYC).", "Together these used 97 vCPU-minutes."]}}